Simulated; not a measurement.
{"title": "The binding of Ru–H pairs in Al", "host": {"structure": "face-centred cubic", "space_group": "Fm-3m (225)", "sites_in_the_supercell": 108, "its_shortest_side_Å": 12.0}, "method": "Plane-wave PAW DFT in VASP 6.6.1, at 0 K and with no zero-point energy, in one periodic supercell of the ideal crystal. The learned potential PET-MAD proposed starts, and r²SCAN relaxed them. PBEsol and RPBE are single points on those structures, scaled to each one's own volume, and might themselves prefer others. r²SCAN is corrected to a denser k-mesh, on which the other two ran self-consistently. All three share r²SCAN's correction for elastic images. Relaxations were at a fixed lattice, at 420 eV on a 2×2×2 shifted mesh. The pairs' began shaken, and any symmetry that they nearly ended with was then made exact. The guests' values are from final single points at 500 eV, on a 4×4×4 shifted mesh in r²SCAN, with Gaussian smearing of 0.2 eV extrapolated to none. The denser mesh is 6×6×6 shifted, with r²SCAN's density held, so VASP warns of its stress and forces, which aren't used. The potential relaxed 35 placings of the pair, and r²SCAN 5 of those: the nearest few, and the potential's lowest. So a lower form, or a bound one further apart, can have been missed. Sites are compared without the correction for images, with a replaced atom going to the bulk. Alone, Ru was first relaxed without spin, and then given a starting moment in the final point. No lone moment over 0.15 μB lasted, and the pairs ran without spin. A run with spin began with a few cycles of PBEsol+U, which aren't meant to converge, so that its moments started full. No value has a U.", "definitions": "A binding energy is the total energy of the two lone guests' cells, less that of the pair's cell and the perfect one, so it's positive where they attract. It's corrected for each cell's elastic energy with its periodic images, by point dipoles in an anisotropic continuum, from r²SCAN's stresses and stiffness in all three methods. Each guest is on the site that r²SCAN found lowest for it alone, of those listed as tried, and may shift in a pair. Only the lowest place of each sort is given, and another, such as a second kind of void, can lie within 0.03 eV. The host lacks only the atoms that the guests replace. No further vacancy, antisite or third guest takes part, and nothing precipitates, though any of those may lie far lower. Spins are collinear, with no spin–orbit coupling. A relaxation volume is that by which the free crystal would swell, and a moment is that in the atom's own sphere. A guest's neighbours are the host's atoms up to 0.35 Å beyond its nearest. A lone guest's offset of under 0.1 Å from its site may only be left from a shaken start.", "lab_check": "Pairs of a substitutional and an interstitial guest missed our mark against measurements. For O with Ti, V and Ta in Nb, r²SCAN binds too weakly by 0.19, 0.14 and 0.24 eV (27, 25 and 80%), so its mean error is 37% of their mean binding, where the mark was 30%. The signs and the order are right. Those measurements (Lauf and Altstetter, Acta Metall. 27, 1979) rest on a model of trapping in alloys of a few per cent. No other host, and no interstitial but O, was checked.", "known_errors": "The cell's size is probably the largest error. Going from 108 to 256 atoms moved r²SCAN's binding energy of the closest pair by 0.004 eV (2%) for Al–Al in Cu and 0.005 (10%) for Cu–Cu in Al, but by 0.08 (48%) for Ti–O in Al, whose greatest fell by 0.06 (60%). So one of under about 0.1 eV may be the cell's, even where the methods agree. Relaxing at the coarser settings can leave 0.02 eV, which is 20% of a weak binding of 0.1 eV. In five cases, denser meshes moved r²SCAN's by up to 0.024 eV (at most 14% of a case's largest), and the other two methods', with the shared correction, by up to 0.04 (at most 42%). In two, a higher cutoff with harder datasets moved them by up to 0.008 eV (5%). Those tests moved a lone guest's relaxation volume by up to 1.3 Å³ (20%). A harder search with the same potential, from another seed, found no lower pair in 6 of 6 cases. All these tests were in Al or Cu, but for one of the self-consistent mesh in Mo. Halving the smearing moves a binding energy by 0.005 eV on average (5% of a weak one), and by up to 0.025. No second code has repeated these values.", "host's_volume_per_atom_Å³": {"r²SCAN": 15.85, "PBEsol": 16.19, "RPBE": 16.76}, "lone_guests_in_r²SCAN": {"Ru": {"site": "in place of Al", "neighbours_Å": "12 Al at 2.76", "off_its_site_Å": 0.0, "Bader_charge": -3.2, "moment_μB": 0.0, "relaxation_volume_Å³": -8.9, "principal_elastic_dipoles_eV": [-5.2, -5.2, -5.2]}, "H": {"site": "between the sites", "other_sites_tried_eV_above_it": {"off-centre in a vacancy of Al": 0.38}, "neighbours_Å": "4 Al at 1.85", "Bader_charge": -1.17, "relaxation_volume_Å³": 4.2, "principal_elastic_dipoles_eV": [2.4, 2.4, 2.4]}}, "pairs": [{"distance_Å": 1.68, "binding_energy_eV": {"r²SCAN": -0.052, "PBEsol": 0.019, "RPBE": -0.041}, "of_which_the_corrections_eV": {"for_images": -0.007, "r²SCAN's_to_the_densest_mesh": -0.004}, "r²SCAN": {"shared_neighbours": 4, "change_in_relaxation_volume_Å³": -0.1, "host's_largest_move_Å": 0.05, "Ru": {"neighbours_Å": "4 Al at 2.74, 4 Al at 2.77, 4 Al at 2.85", "off_its_site_Å": 0.04, "Bader_charge": -2.7}, "H": {"neighbours_Å": "4 Al at 2.05, 1 Al at 2.39", "Bader_charge": -0.84}}}, {"distance_Å": 1.72, "binding_energy_eV": {"r²SCAN": -0.047, "PBEsol": -0.01, "RPBE": -0.028}, "of_which_the_corrections_eV": {"for_images": -0.009, "r²SCAN's_to_the_densest_mesh": 0.001}, "r²SCAN": {"shared_neighbours": 0, "change_in_relaxation_volume_Å³": 1.1, "host's_largest_move_Å": 0.08, "Ru": {"neighbours_Å": "3 Al at 2.65, 6 Al at 2.76", "off_its_site_Å": 0.17, "Bader_charge": -2.88}, "H": {"neighbours_Å": "3 Al at 1.88", "Bader_charge": -0.9}}}, {"distance_Å": 3.33, "binding_energy_eV": {"r²SCAN": 0.084, "PBEsol": 0.069, "RPBE": 0.067}, "of_which_the_corrections_eV": {"for_images": -0.008, "r²SCAN's_to_the_densest_mesh": -0.008}, "r²SCAN": {"shared_neighbours": 2, "change_in_relaxation_volume_Å³": -0.2, "host's_largest_move_Å": 0.14, "Ru": {"neighbours_Å": "2 Al at 2.73, 3 Al at 2.75, 3 Al at 2.76, 2 Al at 2.77, 2 Al at 2.78", "off_its_site_Å": 0.01, "Bader_charge": -3.2}, "H": {"neighbours_Å": "2 Al at 1.84, 2 Al at 1.85", "Bader_charge": -1.16}}}, {"distance_Å": 3.34, "binding_energy_eV": {"r²SCAN": -0.051, "PBEsol": -0.025, "RPBE": -0.084}, "of_which_the_corrections_eV": {"for_images": -0.006, "r²SCAN's_to_the_densest_mesh": 0.005}, "r²SCAN": {"shared_neighbours": 3, "change_in_relaxation_volume_Å³": -1.5, "host's_largest_move_Å": 0.08, "Ru": {"neighbours_Å": "3 Al at 2.74, 9 Al at 2.76", "off_its_site_Å": 0.01, "Bader_charge": -3.19}, "H": {"neighbours_Å": "3 Al at 1.96, 3 Al at 2.08", "Bader_charge": -1.46}}}, {"distance_Å": 4.41, "binding_energy_eV": {"r²SCAN": -0.004, "PBEsol": -0.001, "RPBE": -0.006}, "of_which_the_corrections_eV": {"for_images": -0.008, "r²SCAN's_to_the_densest_mesh": -0.005}, "r²SCAN": {"shared_neighbours": 1, "change_in_relaxation_volume_Å³": 0.0, "host's_largest_move_Å": 0.17, "Ru": {"neighbours_Å": "1 Al at 2.71, 1 Al at 2.72, 2 Al at 2.73, 2 Al at 2.74, 2 Al at 2.75, 2 Al at 2.78, 2 Al at 2.80", "off_its_site_Å": 0.06, "Bader_charge": -3.24}, "H": {"neighbours_Å": "1 Al at 1.83, 2 Al at 1.85, 1 Al at 1.89", "Bader_charge": -1.16}}}], "greatest_binding_energy_of_these_eV": {"r²SCAN": 0.084, "PBEsol": 0.069, "RPBE": 0.067}, "the_methods'_agreement": {"r²SCAN's_lowest_form_within_0.15_Å_of_the_closest": "repels in r²SCAN and RPBE; is within 0.02 eV of no binding in PBEsol", "each_method's_lowest_form": "attracts in r²SCAN, PBEsol and RPBE", "methods_that_prefer_another_form_than_r²SCAN's_by_over_0.02_eV": "none"}, "pairing_constant": {"about": "The number of pairs over the product of the lone guests' numbers, all three counted per host atom, in a dilute solution at equilibrium. It's summed over the listed forms that bind, each by its number of orientations, and has no vibrational or magnetic entropy, so it's good only to an order of magnitude at best. It's less sure where a lone guest rattles on its site, as F does in Cu, whose 24 orientations could as well count as one. The guests may not move fast enough to reach it.", "log10_at_100_°C": {"r²SCAN": 2.2, "PBEsol": 2.0, "RPBE": 2.0}, "log10_at_400_°C": {"r²SCAN": 1.7, "PBEsol": 1.6, "RPBE": 1.6}}, "atoms_near_r²SCAN's_lowest_pair_Å": "Ru 0.00 0.00 0.00; H 1.00 1.00 -3.02; Al 2.07 2.07 -4.05; Al -0.07 -0.07 -4.08; Al 1.99 -0.05 -1.86; Al -0.05 1.99 -1.86; Al -1.95 0.00 -1.94; Al 0.00 -1.95 -1.94; Al -1.95 -1.95 0.01; Al 1.95 1.95 0.01; Al 1.95 0.00 1.96; Al 0.00 1.95 1.96; Al -1.95 0.00 1.96; Al 0.00 -1.95 1.96; Al -1.98 1.95 0.03; Al 1.95 -1.98 0.03; Al -1.97 1.97 -3.95; Al 1.97 -1.97 -3.95; Al 1.99 0.01 -5.97; Al 0.01 1.99 -5.97; Al 0.01 3.98 -3.98; Al 3.98 0.01 -3.98; Al 1.98 3.96 -1.98; Al 3.96 1.98 -1.98", "run_times": ["a reference's energy against its size, by r²SCAN in VASP (1 atoms): 53 s on 32 vCPUs (AMD EPYC).", "a reference's energy against its size, by PBEsol in VASP (1 atoms): 31 s on 32 vCPUs (AMD EPYC).", "a reference's energy against its size, by RPBE in VASP (1 atoms): 35 s on 32 vCPUs (AMD EPYC).", "a relaxation by r²SCAN at the quick settings, in VASP, 11 runs (108 to 109 atoms): 159 to 675 s each on 32 vCPUs (AMD EPYC, Intel Xeon).", "the strained host, for its stiffness, by r²SCAN in VASP, 6 runs (1 atoms): 191 to 357 s each on 32 vCPUs (AMD EPYC).", "tests of the perfect cell for a distortion and a moment, by r²SCAN in VASP (108 atoms): 1,274 s on 32 vCPUs (AMD EPYC).", "a single point by r²SCAN at the final settings, and on a denser mesh with its density held, in VASP, 10 runs (108 to 109 atoms): 901 to 4,307 s each on 32 vCPUs (AMD EPYC, Intel Xeon).", "a search with the learned potential PET-MAD, 6 runs: 30 to 169 s each on 8 vCPUs (AMD EPYC, Intel Xeon).", "a single point by PBEsol at the final settings, in VASP, 8 runs (108 to 109 atoms): 220 to 2,617 s each on 32 vCPUs (AMD EPYC, Intel Xeon).", "a single point by RPBE at the final settings, in VASP, 8 runs (108 to 109 atoms): 303 to 2,027 s each on 32 vCPUs (AMD EPYC, Intel Xeon)."]}